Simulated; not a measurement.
{"formula": "Ba3La2UAs6", "space_group": "C2/m", "property": "electric field gradients and quadrupole couplings", "method": {"name": "r²SCAN+rVV10", "program": "dft", "known_error": "In our tests on 74 crystals, 83 quadrupole couplings of various elements lay typically 10% from the measured ones, and within 25% four times in five, though small ones can be far off."}, "notes": ["The gradients are for atoms at rest. Vzz is the tensor's principal value of largest size. A coupling is the size of eQVzz/h, for the isotope's tabulated quadrupole moment Q (Stone, IAEA, INDC(NDS)-0833, 2021). A site's number counts its element's sites in the structure's order.", "Spin–orbit coupling is left out, which can move the gradients at and beside U. In our tests it moved some heavy elements' by next to nothing, and Bi's in Bi₂Se₃ by over half."], "caution": "The crystal's structure or ground state is in some doubt; see the notes after the results.", "structure": {"cell": {"a": 7.632, "b": 13.202, "c": 7.884, "beta": 108.84}, "sites": [["Ba", "2a", 0, 0, 0], ["Ba", "4g", 0, 0.3286, 0], ["La", "4h", 0, 0.1659, 0.5], ["U", "2d", 0, 0.5, 0.5], ["As", "4i", 0.2658, 0, 0.7109], ["As", "8j", 0.2226, 0.3469, 0.7092]], "relaxed_in": "r²SCAN+rVV10", "starting_structure": "a calculated one from the Alexandria database"}, "values": {"sites": {"Ba1": {"Vzz_1e21_V_per_m2": -9.08, "asymmetry": 0.68, "isotope": "137Ba", "quadrupole_coupling_size_MHz": 51.8, "highest_NQR_line_MHz": 27.8}, "Ba2": {"Vzz_1e21_V_per_m2": -6.74, "asymmetry": 0.06, "isotope": "137Ba", "quadrupole_coupling_size_MHz": 38.4, "highest_NQR_line_MHz": 19.2}, "La": {"Vzz_1e21_V_per_m2": 3.84, "asymmetry": 0.06, "isotope": "139La", "quadrupole_coupling_size_MHz": 19.2, "highest_NQR_line_MHz": 4.1}, "U": {"Vzz_1e21_V_per_m2": null}, "As1": {"Vzz_1e21_V_per_m2": -0.84, "asymmetry": 0.18, "Vzz_axis": "at 47° to its shortest bond (to U)", "isotope": "75As", "quadrupole_coupling_size_MHz": 6.31, "highest_NQR_line_MHz": 3.17}, "As2": {"Vzz_1e21_V_per_m2": -0.95, "asymmetry": 0.46, "Vzz_axis": "at 43° to its shortest bond (to U)", "isotope": "75As", "quadrupole_coupling_size_MHz": 7.15, "highest_NQR_line_MHz": 3.7}}}, "ground_state": {"method": "r²SCAN+rVV10", "program": "dft", "energy_above_hull_meV_per_atom": 41, "magnetic_order": "none"}, "notes_on_the_results": {"notes": ["In 10²¹ V/m², Vzz comes out as +3.83 (asymmetry 0.14) at U. That isn't given as a value, since the f shell may be partly filled, and this calculation can't be relied on for which of its orbitals are filled.", "By Löwdin's projections, As1's p orbital along the axis of Vzz holds 1.28 electrons, and the two across it 1.28 each on average; As2's p orbital along the axis of Vzz holds 1.28 electrons, and the two across it 1.28 each on average. These counts move charge from anions to cations, so they compare only between sites with like neighbours, and to about 0.03 electron. In our tests an imbalance of under 0.2 electron followed the gradient poorly.", "The remaining notes are on the crystal's structure and ground state.", "At its size, the gap in r²SCAN+rVV10 is typically 20 to 40% too narrow, by our tests, and can be under half the real one."]}, "run_times": {"this_property": ["r²SCAN+rVV10 single point with electric field gradients (12 atoms, 96 k-points): 25 s on 16 vCPUs (Intel Xeon).", "r²SCAN+rVV10 single point (12 atoms, 96 k-points): 34 s on 16 vCPUs (Intel Xeon).", "Together these used 16 vCPU-minutes."]}}